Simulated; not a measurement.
{"formula": "RhIr2Pt", "space_group": "Pmm2", "property": "plasma frequency and Fermi velocity", "method": {"name": "r²SCAN", "program": "The DFT code and BoltzTraP2 26.3.1", "known_error": "In our tests on 28 metals, its plasma frequencies missed the measured ones by 13% in the median and were mostly too high, most of all in the magnets Fe and FeSn, at 1.7 and 2.6 times the measured."}, "notes": ["BoltzTraP2 interpolated the bands from 3780 irreducible k-points. The sums over the Fermi surface are at 300 K, without spin–orbit coupling. The plasma frequency is Drude's, unscreened. All electrons are taken to have one mean free path λ, which isn't calculated. Correlations that make electrons heavier are left out."], "structure": {"cell": {"a": 2.726, "b": 3.849, "c": 5.463}, "sites": [["Rh", "1a", 0, 0, 0], ["Ir", "1a", 0, 0, 0.4862], ["Ir", "1d", 0.5, 0.5, 0.2477], ["Pt", "1d", 0.5, 0.5, 0.7453]], "relaxed_in": "r²SCAN", "starting_structure": "a calculated one from the Alexandria database"}, "values": {"plasma_frequency_eV": 7.73, "rms_fermi_velocity_1e5_m_per_s": 5.79, "resistivity_times_mean_free_path_1e-16_ohm_m2": 5.15, "lowest_plasma_frequency_eV": 6.94, "highest_plasma_frequency_eV": 8.17, "resistivity_times_mean_free_path_along_best_axis_1e-16_ohm_m2": 4.67, "resistivity_times_mean_free_path_along_worst_axis_1e-16_ohm_m2": 6.18}, "ground_state": {"method": "r²SCAN", "program": "dft", "energy_above_hull_meV_per_atom": 26, "magnetic_order": "none"}, "notes_on_the_results": {"notes": ["The plasma frequency is 8.17 eV along c, 8.02 along a and 6.94 along b, with a root mean square of 7.73. On their own k-mesh, these sums have 0.98 states per eV and atom at the Fermi level.", "The resistivity times λ is 4.67 × 10⁻¹⁶ Ω m² along a, 4.84 along c and 6.18 along b, with a harmonic mean of 5.15."]}, "run_times": {"this_property": ["r²SCAN single point with band energies, 5 runs (4 atoms, 700 k-points): from 24 s (bands at 570 k-points) to 34 s (bands at 320 k-points) on 4 vCPUs (Intel Xeon), summing to 2.5 min.", "r²SCAN single point with band energies, 4 runs (4 atoms, 700 k-points): from 6 s (bands at 1,404 k-points) to 17 s (bands at 1,260 k-points) on 16 vCPUs, summing to 49 s.", "BoltzTraP2, band interpolation and Boltzmann transport, 3 runs (4 atoms, 8 bands): from 12 s (220 irreducible k-points) to 22 s (1,404 irreducible k-points) on 4 vCPUs (Intel Xeon), summing to 52 s.", "BoltzTraP2, band interpolation and Boltzmann transport (4 atoms, 8 bands, 3,780 irreducible k-points): 46 s on 32 vCPUs (AMD EPYC).", "Together these used 51 vCPU-minutes."]}}